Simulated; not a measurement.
{"formula": "NaClF4", "space_group": "I-4m2", "property": "refractive index and optical absorption", "method": {"name": "r²SCAN by independent particles, moved to HSE06's gap, without excitons, local fields, phonons or spin–orbit coupling", "program": "dft", "known_error": "In our tests on 54 crystals with direct gaps over 1.2 eV, it missed the refractive index measured below the gap by 3% on average, while Abbe numbers were about a quarter too high, and absorption near the edge was often only half the measured."}, "notes": ["Local fields, which are strong in a molecule or a molecular ion, would lower the index most along its bonds, and can halve the birefringence.", "The onsets rest on HSE06's gap, which is too narrow in such halides, and leave out excitons, which lower a real edge and so take back part of that error. In our tests on five, that gap lay from 1.5 eV under the measured edge of absorption to 0.3 above it.", "Coordinates of k are in the reciprocal axes of the conventional cell.", "The remaining notes are on the crystal's structure and ground state.", "The gap of a halide in r²SCAN is typically 25 to 35% too narrow, by our tests."], "caution": "Some of these results are doubtful; see the notes after them.", "structure": {"cell": {"a": 5.604, "c": 5.701}, "sites": [["Na", "2a", 0, 0, 0], ["Cl", "2c", 0, 0.5, 0.25], ["F", "8h", 0.229, 0.729, 0.25]], "relaxed_in": "r²SCAN", "starting_structure": "a calculated one from the Alexandria database"}, "values": {"refractive_index_at_long_wavelengths": 1.62, "electronic_permittivity": 2.63, "refractive_index_at_589_nm": 1.65, "refractive_index_at_589_nm_by_polarisation": {"across c": 1.8, "along c": 1.31}, "birefringence_at_long_wavelengths": 0.451, "birefringence_at_589_nm": 0.487, "abbe_number": 30, "onset_of_direct_absorption_at_1_per_μm_eV": 5.92, "onset_above_band_gap_eV": 0.32, "onset_of_direct_absorption_at_10_per_μm_eV": 6.45, "direct_absorption_at_589_nm_per_μm": 0, "efficiency_of_an_ideal_solar_cell_0.5_μm_thick_by_direct_absorption_percent": 0.0}, "ground_state": {"method": "r²SCAN", "program": "dft", "energy_above_hull_meV_per_atom": 45, "magnetic_order": "none"}, "notes_on_the_results": {"notes": ["Every transition is moved up by 1.51 eV, which makes the least direct gap 5.64 eV, as in HSE06. The band gap in HSE06 is 5.59 eV, and without phonons nothing is absorbed between the two.", "The transition across r²SCAN's least direct gap, at a point near k = (0.57, 0, 0), is forbidden or nearly so: its Kane energy 2|p|²/m is under 0.01 eV. The first transition at that point whose mean Kane energy is 1 eV or more lies 0.81 eV higher.", "Some polarisation reaches 1 per μm at 5.89 eV, but from 6.19 to 6.41 eV none does, and only at 6.52 eV do they all. By axis, it is first reached at 5.89 eV across c and 6.52 eV along c. In between, the strongest absorption falls back to 0.00 per μm, at 6.35 eV.", "Up to 13 eV, the mean ε₂, smoothed by 0.1 eV, has peaks of 11 at 6.7 eV and 7.8 at 9.0 eV.", "A weaker band lies below the main absorption, and the onset at 1 per μm may be either's.", "The remaining notes are on the crystal's structure and ground state.", "The crystal lies 45 meV per atom above another structure of this formula, one built by analogy with a form of NaBrF₄, in space group I4/mcm."]}, "run_times": {"this_property": ["HSE06 single point with band energies (6 atoms, 4×4×4 k-mesh, bands at 2 k-points): 10 s on 16 vCPUs (Intel Xeon).", "r²SCAN single point with independent-particle optics (6 atoms, 192 k-points, 48-point k-mesh for the optics, 42 bands, k·p interpolation between the k-points): 23 s on 4 vCPUs (Intel Xeon).", "r²SCAN single point with independent-particle optics (6 atoms, 192 k-points, 1 k-point for the optics, 12 empty bands): 9 s on 4 vCPUs (Intel Xeon).", "Together these used 4.8 vCPU-minutes."]}}